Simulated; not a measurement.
{"formula": "NbWMoCr", "space_group": "F-43m", "property": "magnetic moments under pressure", "method": {"name": "r²SCAN, from cells of slightly less and more volume with the shape and atoms relaxed, at 0 K", "program": "dft", "known_error": "In our tests of r²SCAN on three strongly magnetic metals, the net moment's fall with pressure was within 12% of the measured one in two of them, but three times too small in YFe₂, and in 29 crystals whose d ln m/d ln V was 1 or more, another meta-GGA found no magnetic order in half, and typically differed by a factor of two in the rest."}, "notes": ["The values leave out spin–orbit coupling.", "The remaining notes are on the crystal's structure and ground state.", "r²SCAN puts the magnetic metals Cr, Fe and Co too low in energy beside many of their compounds, so one that has been made can seem unstable, most of all where that element is among its competing phases."], "caution": "Some of these results are doubtful; see the notes after them.", "values": {"log_moment_slope_with_log_volume": null, "hydrostatic_bulk_modulus_GPa": 233}, "structure": {"cell": {"a": 6.241}, "sites": [["Nb", "4a", 0, 0, 0], ["W", "4b", 0.5, 0.5, 0.5], ["Mo", "4c", 0.25, 0.25, 0.25], ["Cr", "4d", 0.75, 0.75, 0.75]], "relaxed_in": "r²SCAN", "starting_structure": "a calculated one from the Alexandria database"}, "ground_state": {"method": "r²SCAN", "program": "dft", "energy_above_hull_meV_per_atom": 130, "magnetic_order": "ferromagnetic", "kind_of_order_is_decided_in_this_method": false}, "notes_on_the_results": {"notes": ["With 2% less and more volume (steps of 0.02 in ln V), and the shape and atoms relaxed, in the same magnetic order, the pressure changes by +5.27 and −4.04 GPa, which is a bulk modulus of 233 GPa.", "The moments are lost when squeezed, so no slope is given. From the squeezed cell to the stretched one, the integral of the spin density's size is 0.000, 0.055 and 0.420 μB per atom.", "Its elastic constants didn't settle whether the structure is mechanically stable, and these results are for it with its symmetry kept.", "The remaining notes are on the crystal's structure and ground state.", "The magnetic order is undecided, since the lowest states are too close to rank with confidence. DFT often gives a metal weak moments that the real one lacks, so this one's may not be real."]}, "run_times": {"this_property": ["r²SCAN relaxation in a fixed cell, 4 runs (4 atoms, 15×15×15 k-mesh, spin-polarised, 1 step): 9 to 21 s each on 16 vCPUs, summing to 65 s."]}}